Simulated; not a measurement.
{"formula": "C7H6BFO3", "space_group": "P-1", "property": "band gap", "method": {"name": "HSE06, without phonons or spin–orbit coupling, but for the values that name the coupling", "program": "dft", "known_error": ""}, "notes": ["HSE06's band edges were sought on its k-mesh, at points where the ground state's bands lie at or near their edges, and where its own levels pointed to a narrower gap. So a place that symmetry doesn't fix is usually taken from those bands, and is only rough.", "Coordinates of k are in the reciprocal axes of the conventional cell."], "values": {"band_gap_eV": 3.85, "gap_type": "indirect", "valence_top_at": "zone-boundary point k = (0.5, 0, −0.5)", "conduction_bottom_at": "near k = (−0.5, 0.4, 0.18)", "least_direct_gap_eV": 3.89, "least_direct_gap_at": "near k = (−0.5, 0.27, 0.33)", "band_gap_with_spin_orbit_eV": 3.85}, "structure": {"cell": {"a": 6.834, "b": 7.479, "c": 7.966, "alpha": 102.57, "beta": 104.73, "gamma": 113.55}, "sites": [["C", "2i", 0.1552, 0.346, 0.1755], ["C", "2i", 0.1694, 0.273, 0.3205], ["C", "2i", 0.2071, 0.5535, 0.2166], ["C", "2i", 0.2322, 0.3954, 0.5057], ["C", "2i", 0.2372, 0.2885, 0.6386], ["C", "2i", 0.2696, 0.6806, 0.398], ["C", "2i", 0.2842, 0.6083, 0.5458], ["H", "2i", 0.1104, 0.2439, 0.0366], ["H", "2i", 0.1889, 0.1231, 0.5796], ["H", "2i", 0.2027, 0.6183, 0.1074], ["H", "2i", 0.3103, 0.8423, 0.4258], ["H", "2i", 0.393, 0.6072, 0.8888], ["H", "2i", 0.4385, 0.0684, 0.8662], ["B", "2i", 0.3655, 0.7806, 0.7423], ["O", "2i", 0.2913, 0.3645, 0.8071], ["O", "2i", 0.3792, 0.9661, 0.7402], ["O", "2i", 0.4269, 0.7543, 0.9081], ["F", "2i", 0.1234, 0.0722, 0.2793]], "relaxed_in": "r²SCAN+rVV10", "starting_structure": "a measured one from the Crystallography Open Database"}, "ground_state": {"method": "r²SCAN+rVV10", "program": "dft", "energy_above_hull_meV_per_atom": 277, "band_gap_eV": 3.03, "magnetic_order": "none"}, "notes_on_the_results": {"notes": ["Spin–orbit coupling doesn't change the gap in r²SCAN on this structure, and so is taken not to change HSE06's.", "The remaining notes are on the crystal's structure and ground state.", "Its volume ends 9% smaller than in the measured structure from which it began. The calculation leaves out thermal and zero-point expansion."]}, "run_times": {"this_property": ["HSE06 single point with band energies (36 atoms, 18 k-points, bands at 9 k-points): 14 s on 16 vCPUs (AMD EPYC).", "r²SCAN single point, 2 runs (36 atoms): 5 s (36 k-points) and 11 s (120 k-points) on 16 vCPUs (AMD EPYC).", "r²SCAN single point with band energies, 2 runs (36 atoms, 36 k-points): 7 s (bands at 45 k-points) and 9 s (bands at 125 k-points) on 16 vCPUs (AMD EPYC).", "r²SCAN+SOC single point with band energies (36 atoms, 36 k-points, with a search for the band edges over many further k-points): 19 s on 16 vCPUs (Intel Xeon).", "Together these used 17 vCPU-minutes.", "Of these, the runs added for a study of the band edges with spin–orbit coupling (methods run: r²SCAN, r²SCAN+SOC) used 14 vCPU-minutes.", "A calculation may also rest on runs that weren't added for it."]}}